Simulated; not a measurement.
{"subject": "A step of wet etching: the Ge–O bond of GeH₂(SiH₃)–OH, attacked in water by H₂O₂, keeping its O–O bond, with 3 further water molecules", "context": "The cluster is a free molecule that stands for one site of SiGe, with no lattice to hold it. The etchant is met in peroxide baths. Clusters and etchants are crossed systematically, so this needn't be a workable etch, and one step's rate isn't a film's etch rate.", "cluster_smiles": "[SiH3][GeH2:1][OH:2]", "etchant_smiles": "[OH:3]O", "numbered_atoms": "1 is the centre, 2 leaves it, and 3 or an atom like it attacks. Protons on N, O, S and halogens are free to move, so the names are of the starting forms.", "total_charge": 0, "method": {"search": "A learned potential (OrbMol-v2), with a correction for the solvent that we fitted to DFT, searched at random for the complexes, intermediates and saddles, with protons passing directly or by way of the other molecules. It kept only paths on which the named etchant breaks the named bond, though a water may bind the centre too, and which leave the cluster's other bonds whole. So an attack by another of the molecules, on another bond or on a capping group may be faster. Most of that search ran on a quicker network that we taught to copy the potential, which then refined the lowest. All structures are closed shells, so no path by way of radicals, or of the solid's own electrons and holes, was searched.", "structures_and_vibrations": "B3LYP-D4 in PySCF, in a C-PCM continuum of water with SMD's radii (but at least 2 Å for metals), then converged the lowest candidates, followed each saddle downhill to both its ends by relaxations in short steps, and gave the vibrations, by differences of its forces. Its basis is def2-SVP on H to F, and def2-TZVP on heavier atoms without the main groups' f functions, with diffuse functions on N, chalcogens and halogens. Every structure, vibration and energy here is from DFT or beyond. ", "energies": "Final energies are single points by PySCF, in the def2-TZVPD basis with density fitting, in SMD's continuum of water at 25 °C, with SMD18's radii for Br and I and at least 2 Å for each metal. Elements past Kr have def2's scalar-relativistic core potentials, and there is no other relativity, no spin–orbit coupling and no counterpoise correction. The second continuum is C-PCM, with 1.2 times the van der Waals radii (1.32 Å for H, and at least 2.4 Å for metals) and no surface tensions. The values in a vacuum are on the same structures. There most ions with two or more negative charges don't bind their last electrons, which only the basis holds in. CCSD(T) is a composite estimate of its basis limit in a vacuum, with ωB97M-V's solvation energy added: Hartree–Fock in quadruple zeta, MP2's correlation extrapolated from triple and quadruple zeta (both by PySCF), and Psi4's DLPNO-CCSD(T) less its local MP2 in triple zeta, with its normal cut-offs, but for a tight one on pairs and looser ones on triples. The bases are jun-cc-pV(n+d)Z for H, B to F and Al to Cl, cc-pwCVnZ for the d block, and aug-cc-pwCVnZ less its highest diffuse shell for the heavier p block, with core potentials from Cu on. The d block's outer cores and the heavier p block's d shells are correlated, and other cores are frozen. On 14 small reactions of ours, the local approximation was 0.014 eV (0.6% of their mean size) from canonical CCSD(T) on average, and at most 0.04 eV (3%), and bound every complex a little too weakly.", "charges_and_bond_orders": "Charges, Wiberg's bond orders (both in intrinsic atomic orbitals) and frontier levels are ωB97M-V's in SMD. Atoms are numbered by their lines in that point's own structure, and angles are in degrees.", "free_energies": "A free energy adds to each method's energy the zero-point and thermal terms of a rigid rotor and harmonic oscillator, with Grimme's free-rotor entropy for soft modes, at 1 mol/L. Each state is the lowest arrangement that was found for it, with no symmetry number or entropy of conformers, so values are for one bond. Changes of conformer and of hydrogen bonds, the moves of protons away from an intermediate's centre or within the reactants' and products' complexes, and a metal's uptake of water are all taken to be fast.", "barriers_and_rates": "The barrier is the largest rise in free energy along the path, from the separate reactants, their complex, or any intermediate that is reached before that rise's top. B3LYP-D4, with estimated thermal terms, judges which minima off the path are so reached. But where such a minimum seemed deep enough to raise the barrier, and its way in lay within about 30 kJ/mol of that top, ωB97M-V at 25 °C settles it for all methods. Every method's barrier is along the path that is lowest by ωB97M-V, which needn't be its own lowest. Rates are Eyring's, with no tunnelling or recrossing. The continuum is that of pure water at 25 °C at every temperature, which is a rough stand-in for a hot or concentrated bath, and its own entropy is counted in the energy. Bringing molecules together costs a gas's entropy here, so a barrier from the separate reactants probably grows too fast with temperature, by roughly 15 kJ/mol in 100 K, and these rates give no reliable activation energy."}, "known_errors": "These calculations missed their check against measurements, in every method. On 31 measured rates of molecules in water, ωB97M-V's barriers are 13 kJ/mol (17%) off on average, which is over a hundredfold in rate. It orders 49 of 53 clearly different pairs of molecules' rates rightly, but its differences are about as far off as the measured ones are large. Against 19 etch rates of Si, Ge and their compounds, each taken as one site's barrier, it's 27 kJ/mol (30%) off, and orders only 16 of 21 clear pairs rightly, so it doesn't predict selectivities. Its 22 activation energies are 30 kJ/mol (51%) too low on average. No molecule tested an oxidation, fluoride's attack on Si, or any bond of Si or Ge but Si–O, and nothing tested HfO₂, ZrO₂, a low-k film or any III–V compound but AlN. In our own tests, three new searches in place of the one, with an earlier and less thorough way of following them up, moved 102 barriers by 4 kJ/mol (6%) on average, 13 of them by over 10, and by at most 26. Converging and vibrating the structures again in a triple-zeta basis on every atom moved 21 smaller cases' barriers by 1.2 kJ/mol (1.4%) on average, and by at most 4. The forces leave out the grid's response. Adding it, on a finer grid, moved 34 structures' free energies by 0.3 kJ/mol on average (0.4% of a typical barrier), and by at most 3.", "separate_reactants": {"about": "The zero of every level is the cluster alone at 1 mol/L, and the etchant together with its waters at 1 mol/L, each in the continuum.", "cluster": {"centre": "Ge2", "centre's_charge": 0.67, "centre's_neighbours": [{"atoms": "Ge2–O1", "group": "OH, which leaves", "length_ang": 1.836, "bond_order": 0.74, "charge": -0.9, "hydrogen_bonds_accepted": 0}, {"atoms": "Ge2–Si3", "group": "SiH₃", "length_ang": 2.39, "bond_order": 0.98, "charge": 0.43, "angle_from_the_leaving_atom": 104}, {"atoms": "Ge2–H5", "group": "H", "length_ang": 1.544, "bond_order": 0.93, "charge": -0.11, "angle_from_the_leaving_atom": 107}, {"atoms": "Ge2–H6", "group": "H", "length_ang": 1.544, "bond_order": 0.93, "charge": -0.11, "angle_from_the_leaving_atom": 107}], "highest_filled_eV": -10.157, "lowest_empty_eV": 1.017}, "etchant_with_its_waters": {"molecules": "H₂O₂ + 3 H₂O", "highest_filled_eV": -10.452}}, "mechanism": "associative: the centre takes a new group, and the bond breaks afterwards", "lowest_path_found": [{"point": "the reactants' complex", "molecules": "GeSiH₆O + H₂O₂ + 3 H₂O", "free_energy_at_25_C_kJ_per_mol": {"ωB97M-V": 21.2, "PBE0-D3(BJ)": 16.0, "r²SCAN-D4": 13.8, "LC-ωPBE-D3(BJ)": 22.1, "ωB97M-V in C-PCM": 19.6}, "energy_without_thermal_terms_by_ωB97M-V_kJ_per_mol": -32.9, "centre": "Ge2", "centre's_charge": 0.66, "centre's_neighbours": [{"atoms": "Ge2–O3", "group": "OH, which leaves", "length_ang": 1.842, "bond_order": 0.71, "charge": -0.81, "hydrogen_bonds_accepted": 2}, {"atoms": "Ge2–Si1", "group": "SiH₃", "length_ang": 2.395, "bond_order": 0.97, "charge": 0.42, "angle_from_the_leaving_atom": 107}, {"atoms": "Ge2–H12", "group": "H", "length_ang": 1.542, "bond_order": 0.94, "charge": -0.1, "angle_from_the_leaving_atom": 107}, {"atoms": "Ge2–H13", "group": "H", "length_ang": 1.537, "bond_order": 0.95, "charge": -0.09, "angle_from_the_leaving_atom": 102}]}, {"point": "saddle 1", "what": "Between the two ends of its descents, Ge2–O4 forms, H19 moves from O4 to O7 and H21 moves from O7 to O8.", "unstable_mode_per_cm": "210i", "that_mode_mostly_changes": ["O7–H21", "O8–H21"], "free_energy_at_25_C_kJ_per_mol": {"ωB97M-V": 91.6, "PBE0-D3(BJ)": 82.8, "r²SCAN-D4": 69.1, "LC-ωPBE-D3(BJ)": 90.8, "ωB97M-V in C-PCM": 94.8}, "energy_without_thermal_terms_by_ωB97M-V_kJ_per_mol": 43.5, "centre": "Ge2", "centre's_charge": 0.63, "centre's_neighbours": [{"atoms": "Ge2–O3", "group": "OH, which leaves", "length_ang": 1.985, "bond_order": 0.49, "charge": -0.9, "hydrogen_bonds_accepted": 1}, {"atoms": "Ge2–Si1", "group": "SiH₃", "length_ang": 2.388, "bond_order": 0.97, "charge": 0.41, "angle_from_the_leaving_atom": 97}, {"atoms": "Ge2–O4", "group": "O(O)", "length_ang": 2.154, "bond_order": 0.33, "charge": -0.54, "hydrogen_bonds_accepted": 1, "angle_from_the_leaving_atom": 168}, {"atoms": "Ge2–H12", "group": "H", "length_ang": 1.541, "bond_order": 0.92, "charge": -0.12, "angle_from_the_leaving_atom": 94}, {"atoms": "Ge2–H13", "group": "H", "length_ang": 1.541, "bond_order": 0.92, "charge": -0.12, "angle_from_the_leaving_atom": 89}], "other_changing_bonds": [{"atoms": "O4–H19", "length_ang": 1.518, "bond_order": 0.2}, {"atoms": "O7–H19", "length_ang": 1.036, "bond_order": 0.65}, {"atoms": "O7–H21", "length_ang": 1.325, "bond_order": 0.33}, {"atoms": "O8–H21", "length_ang": 1.12, "bond_order": 0.51}]}, {"point": "intermediate 1", "what": "an adduct", "molecules": "GeSiH₇O₃⁻ + H₃O⁺ + 2 H₂O", "free_energy_at_25_C_kJ_per_mol": {"ωB97M-V": 90.8, "PBE0-D3(BJ)": 82.8, "r²SCAN-D4": 68.7, "LC-ωPBE-D3(BJ)": 90.6, "ωB97M-V in C-PCM": 93.7}, "energy_without_thermal_terms_by_ωB97M-V_kJ_per_mol": 43.0, "centre": "Ge2", "centre's_charge": 0.63, "centre's_neighbours": [{"atoms": "Ge2–O3", "group": "OH, which leaves", "length_ang": 2.006, "bond_order": 0.47, "charge": -0.9, "hydrogen_bonds_accepted": 1}, {"atoms": "Ge2–Si1", "group": "SiH₃", "length_ang": 2.388, "bond_order": 0.97, "charge": 0.41, "angle_from_the_leaving_atom": 96}, {"atoms": "Ge2–O4", "group": "O(O)", "length_ang": 2.118, "bond_order": 0.36, "charge": -0.55, "hydrogen_bonds_accepted": 1, "angle_from_the_leaving_atom": 170}, {"atoms": "Ge2–H12", "group": "H", "length_ang": 1.539, "bond_order": 0.93, "charge": -0.12, "angle_from_the_leaving_atom": 88}, {"atoms": "Ge2–H13", "group": "H", "length_ang": 1.544, "bond_order": 0.91, "charge": -0.12, "angle_from_the_leaving_atom": 93}], "imaginary_modes_counted_as_real_per_cm": ["15i"]}, {"point": "saddle 2", "what": "Between the two ends of its descents, Ge2–O3 breaks, H18 moves from O6 to O3 and H20 moves from O8 to O6.", "unstable_mode_per_cm": "200i", "that_mode_mostly_changes": ["O6–H20", "O8–H20"], "free_energy_at_25_C_kJ_per_mol": {"ωB97M-V": 93.6, "PBE0-D3(BJ)": 85.0, "r²SCAN-D4": 70.9, "LC-ωPBE-D3(BJ)": 93.1, "ωB97M-V in C-PCM": 96.3}, "energy_without_thermal_terms_by_ωB97M-V_kJ_per_mol": 43.6, "centre": "Ge2", "centre's_charge": 0.63, "centre's_neighbours": [{"atoms": "Ge2–O3", "group": "OH, which leaves", "length_ang": 2.019, "bond_order": 0.46, "charge": -0.89, "hydrogen_bonds_accepted": 1}, {"atoms": "Ge2–Si1", "group": "SiH₃", "length_ang": 2.388, "bond_order": 0.97, "charge": 0.41, "angle_from_the_leaving_atom": 95}, {"atoms": "Ge2–O4", "group": "O(O)", "length_ang": 2.104, "bond_order": 0.37, "charge": -0.55, "hydrogen_bonds_accepted": 1, "angle_from_the_leaving_atom": 170}, {"atoms": "Ge2–H12", "group": "H", "length_ang": 1.538, "bond_order": 0.93, "charge": -0.12, "angle_from_the_leaving_atom": 88}, {"atoms": "Ge2–H13", "group": "H", "length_ang": 1.545, "bond_order": 0.91, "charge": -0.12, "angle_from_the_leaving_atom": 92}], "other_changing_bonds": [{"atoms": "O3–H18", "length_ang": 1.516, "bond_order": 0.21}, {"atoms": "O6–H18", "length_ang": 1.038, "bond_order": 0.64}, {"atoms": "O6–H20", "length_ang": 1.333, "bond_order": 0.32}, {"atoms": "O8–H20", "length_ang": 1.115, "bond_order": 0.52}]}, {"point": "the products' complex", "molecules": "GeSiH₆O₂ + 4 H₂O", "free_energy_at_25_C_kJ_per_mol": {"ωB97M-V": 21.8, "PBE0-D3(BJ)": 17.3, "r²SCAN-D4": 14.6, "LC-ωPBE-D3(BJ)": 23.2, "ωB97M-V in C-PCM": 22.4}, "energy_without_thermal_terms_by_ωB97M-V_kJ_per_mol": -31.1, "centre": "Ge2", "centre's_charge": 0.64, "centre's_neighbours": [{"atoms": "Ge2–O3", "group": "OH₂, which leaves", "length_ang": 3.952, "bond_order": 0, "charge": -0.79, "hydrogen_bonds_accepted": 1}, {"atoms": "Ge2–Si1", "group": "SiH₃", "length_ang": 2.395, "bond_order": 0.97, "charge": 0.44}, {"atoms": "Ge2–O5", "group": "O(O)", "length_ang": 1.866, "bond_order": 0.67, "charge": -0.5, "hydrogen_bonds_accepted": 1}, {"atoms": "Ge2–H12", "group": "H", "length_ang": 1.538, "bond_order": 0.94, "charge": -0.09}, {"atoms": "Ge2–H13", "group": "H", "length_ang": 1.54, "bond_order": 0.94, "charge": -0.08}]}], "barrier": {"at_25_C_kJ_per_mol": {"ωB97M-V": 93.6, "PBE0-D3(BJ)": 85.0, "r²SCAN-D4": 70.9, "LC-ωPBE-D3(BJ)": 93.1, "ωB97M-V in C-PCM": 96.3}, "range_over_the_methods_kJ_per_mol": 25.4, "that_range_as_percent_of_ωB97M-V's_barrier": 27, "by_ωB97M-V_it_runs": "from the separate reactants to saddle 2", "its_parts_by_ωB97M-V_kJ_per_mol": {"energy_in_a_vacuum": 14.7, "the_continuum": 28.9, "zero_point_energy": -3.7, "thermal_enthalpy": -3.5, "minus_T_times_entropy": 57.2}, "the_same_rise_by_the_structures'_B3LYP-D4_kJ_per_mol": 88.0}, "rates": [{"celsius": 25, "barrier_by_ωB97M-V_kJ_per_mol": 93.6, "log10_of_the_rate_per_second_with_1_mol_per_L_of_etchant": {"ωB97M-V": -3.6, "PBE0-D3(BJ)": -2.1, "r²SCAN-D4": 0.4, "LC-ωPBE-D3(BJ)": -3.5, "ωB97M-V in C-PCM": -4.1}, "log10_of_the_dilute_rate_constant_from_the_separate_reactants_by_ωB97M-V_L_per_mol_s": -3.6}, {"celsius": 80, "barrier_by_ωB97M-V_kJ_per_mol": 104.7, "log10_of_the_rate_per_second_with_1_mol_per_L_of_etchant": {"ωB97M-V": -2.6, "PBE0-D3(BJ)": -1.4, "r²SCAN-D4": 0.7, "LC-ωPBE-D3(BJ)": -2.6, "ωB97M-V in C-PCM": -3.0}}], "net_reaction": {"about": "That bond's reaction with the neutral reagent, between separate molecules in the continuum with no explicit water, each at 1 mol/L but for water, which is pure. Against eight measured equilibria, ωB97M-V's net reactions are 28 kJ/mol (109%) too favourable for the four in which HF replaces a borate's OH, and 6 (47%) off on average for the rest.", "smiles": "OO + [OH][GeH2][SiH3] >> O + O[O][GeH2][SiH3]", "free_energy_at_25_C_kJ_per_mol": {"ωB97M-V": 5.9, "PBE0-D3(BJ)": 7.1, "r²SCAN-D4": 3.2, "LC-ωPBE-D3(BJ)": 8.2, "CCSD(T)": 3.7, "ωB97M-V in C-PCM": 5.8}, "energy_without_thermal_terms_by_ωB97M-V_kJ_per_mol": -5.8}, "other_saddles_or_held_points": {"about": "These are the structures' own B3LYP-D4 energies, with no thermal terms, above the reactants' complex. None is on the paths above.", "list": [{"between": ["the products' complex", "an adduct"], "is_a_saddle": true, "energy_kJ_per_mol": 88.2, "changing_bonds_ang": ["Ge–O 2.77", "O–H 1.45", "O–H 1.45", "O–H 1.06", "O–H 1.35", "O–H 1.06", "O–H 1.11"]}, {"between": ["the reactants' complex", "an adduct"], "is_a_saddle": true, "energy_kJ_per_mol": 94.5, "changing_bonds_ang": ["Ge–O 2.52", "O–H 1.06", "O–H 1.56", "O–H 1.02", "O–H 1.44"]}, {"between": ["the reactants' complex", "the products' complex"], "is_a_saddle": true, "energy_kJ_per_mol": 94.9, "changing_bonds_ang": ["Ge–O 1.93", "Ge–O 2.17", "O–H 1.23", "O–H 1.65", "O–H 1.19"]}, {"between": ["the reactants' complex", "an adduct"], "is_a_saddle": true, "energy_kJ_per_mol": 95.6, "changing_bonds_ang": ["Ge–O 2.60", "O–H 1.51", "O–H 1.42", "O–H 1.22", "O–H 1.03", "O–H 1.19", "O–H 1.03", "O–H 1.07", "O–H 1.52"]}]}, "starts_in_the_search": 9687, "series": ["Ge–OH, with H or SiH₃ on the centre, in which what changes is the number of SiH₃ groups on the centre", "GeH₂(SiH₃)–OH with each etchant"], "structures_ang": {"the separate cluster": ["O 0.934 -1.454 -1.025", "Ge 0.444 0.295 -0.756", "Si -0.856 0.219 1.249", "H 1.469 -1.551 -1.828", "H -0.347 0.748 -2.002", "H 1.740 1.126 -0.638", "H -2.026 -0.675 1.054", "H -1.332 1.587 1.578", "H -0.026 -0.295 2.367"], "the reactants' complex": ["Si -3.232 -0.947 0.828", "Ge -1.527 -1.769 -0.640", "O -0.135 -0.564 -0.572", "O 1.036 1.699 1.412", "O 0.683 0.369 1.848", "O 3.362 1.207 0.218", "O -0.607 2.115 -0.806", "O 2.462 -0.901 -1.253", "H -2.711 -0.901 2.217", "H -4.422 -1.834 0.775", "H -3.618 0.423 0.404", "H -1.957 -1.864 -2.117", "H -0.856 -3.075 -0.183", "H -0.410 0.352 -0.829", "H 1.946 1.563 1.009", "H 0.359 -0.056 1.007", "H 4.047 0.881 0.822", "H 3.113 0.425 -0.341", "H -1.505 2.358 -0.534", "H -0.075 2.134 0.023", "H 1.489 -0.826 -1.077", "H 2.558 -0.787 -2.210"], "saddle 1": ["Si 2.768 1.672 -0.069", "Ge 0.771 0.375 -0.255", "O 1.369 -0.810 -1.731", "O -0.279 1.619 1.155", "O 0.183 1.384 2.513", "O -0.848 -2.177 -1.991", "O -2.526 0.423 0.981", "O -2.306 -1.829 0.058", "H 2.796 2.481 1.179", "H 2.872 2.601 -1.226", "H 3.968 0.791 -0.084", "H 0.549 -0.780 0.741", "H -0.383 0.868 -1.150", "H 2.101 -1.382 -1.454", "H -2.934 0.360 1.859", "H 0.769 2.144 2.672", "H -1.288 -1.861 -2.795", "H 0.036 -1.682 -1.946", "H -1.627 0.924 1.103", "H -1.693 -1.914 -0.781", "H -2.365 -0.792 0.479", "H -1.935 -2.413 0.741"], "intermediate 1": ["Si 2.597 1.912 -0.056", "Ge 0.730 0.425 -0.138", "O 1.648 -0.985 -1.230", "O -0.531 1.697 0.994", "O 0.011 1.857 2.336", "O -0.206 -2.766 -1.208", "O -2.420 -0.071 1.296", "O -2.367 -1.776 -0.556", "H 2.260 3.221 0.561", "H 3.094 2.162 -1.436", "H 3.710 1.301 0.720", "H 0.560 -0.617 0.982", "H -0.384 0.632 -1.187", "H 1.818 -0.680 -2.134", "H -3.284 0.370 1.313", "H 0.335 2.774 2.325", "H 0.060 -3.447 -0.571", "H 0.569 -2.089 -1.247", "H -1.726 0.666 1.201", "H -2.735 -1.363 -1.357", "H -2.352 -1.044 0.200", "H -1.386 -2.179 -0.809"], "saddle 2": ["Si 2.730 1.463 -0.896", "Ge 0.629 0.449 -0.383", "O 0.542 -0.666 -2.063", "O 0.376 1.491 1.427", "O 1.390 1.077 2.385", "O -1.739 -1.738 -1.678", "O -1.794 0.225 2.161", "O -2.270 -1.798 0.710", "H 3.110 2.510 0.088", "H 2.668 2.089 -2.245", "H 3.804 0.434 -0.924", "H 0.623 -0.858 0.427", "H -0.697 1.168 -0.719", "H 0.500 -0.110 -2.856", "H -2.528 0.858 2.137", "H 1.979 1.850 2.417", "H -1.739 -2.647 -2.017", "H -0.805 -1.339 -1.891", "H -0.964 0.754 1.915", "H -1.992 -1.750 -0.369", "H -2.048 -0.936 1.254", "H -1.775 -2.528 1.118"], "the products' complex": ["Si -0.566 2.011 1.965", "Ge 1.244 0.455 1.766", "O -1.238 -2.129 0.099", "O 2.687 -0.396 -0.385", "O 1.695 0.603 -0.039", "O -2.402 -0.048 -1.223", "O -0.094 1.160 -2.025", "O 1.104 -2.344 -1.281", "H -0.174 3.299 1.343", "H -0.847 2.217 3.408", "H -1.770 1.469 1.291", "H 0.891 -1.026 1.987", "H 2.529 0.822 2.530", "H -0.996 -1.815 0.983", "H 2.114 -1.139 -0.740", "H 0.580 0.922 -1.343", "H -2.830 0.571 -0.613", "H -1.704 -1.363 -0.326", "H 0.244 0.791 -2.855", "H -1.588 0.425 -1.535", "H 0.241 -2.278 -0.794", "H 0.877 -2.205 -2.214"]}, "run_times": ["search by a learned potential (OrbMol-v2) plus a model of solvation, 2 runs (13 to 22 atoms): 121 to 1,204 s each on 16 vCPUs (AMD EPYC).", "convergence of saddles, with the descents to their ends, by B3LYP-D4 in C-PCM water, in PySCF, 7 runs (22 atoms): 345 to 998 s each on 8 vCPUs (AMD EPYC, Intel Xeon).", "relaxation of the lowest candidates by B3LYP-D4 in C-PCM water, in PySCF, 4 runs (22 atoms): 38 to 317 s each on 8 vCPUs (AMD EPYC, Intel Xeon).", "vibrations by B3LYP-D4 in C-PCM water, in PySCF, 5 runs (22 atoms): 377 to 577 s each on 16 vCPUs (AMD EPYC, Intel Xeon).", "def2-TZVPD single points in PySCF, in four functionals in SMD water, and in ωB97M-V also in C-PCM and a vacuum, 13 runs (3 to 22 atoms): 18 to 678 s each on 4 vCPUs (AMD EPYC, Intel Xeon).", "search by a learned potential (OrbMol-v2) plus a model of solvation, 4 runs (3 to 10 atoms): 10 to 221 s each on 4 vCPUs (AMD EPYC).", "relaxation of the lowest candidates by B3LYP-D4 in C-PCM water, in PySCF, 5 runs (3 to 13 atoms): 17 to 130 s each on 4 vCPUs (AMD EPYC).", "vibrations by B3LYP-D4 in C-PCM water, in PySCF, 5 runs (3 to 13 atoms): 7 to 184 s each on 4 vCPUs (AMD EPYC, Intel Xeon)."]}